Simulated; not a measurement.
{"film": "hydrogenated amorphous silicon carbonitride (SiCN:H) with 39% H", "guest": "Sn", "method": "Plane-wave PAW DFT in our DFT code, at Γ, in fixed periodic cells with one added atom of the guest. Many starts were proposed by a learned potential, and r²SCAN found every structure here, with a cutoff of 330 eV, coarse grids and a held total spin. Energies are single points at those structures, with a free spin and the program's search for lower electronic states, in r²SCAN, r²SCAN+rVV10 and PBEsol at 570 eV, and in HSE06 and DD-PBE0 at 510 eV. (The cutoffs are smooth, and the program's warnings quote their upper ends, 10% higher.) Another method may prefer another site, spin or path than r²SCAN's. DD-PBE0 is PBE0 with 1/ε∞ of exact exchange, here 0.3. A full shell with a wide gap was tested for a magnetic state only in r²SCAN. There is no spin–orbit coupling, and no thermal or zero-point term. A cell's highest filled and lowest empty Kohn–Sham levels are given where they lie at the guest, shifted for its images, which can put them outside the gap.", "cells": "The film is modelled by 5 periodic cells, with no surface, which were chosen from 12 for a low energy and a wide gap. Each was built from chosen groups, with no dangling bond, by Wooten, Winer and Weaire's bond switching on our own rough springs, at a chosen 1.9 g/cm³, so its chemistry is assumed, and a deposited film has more defects. The learned potential PET-MAD-S 1.6 then relaxed each, with or without a brief anneal, and kept whichever of 50 or more local disturbances lowered it, and r²SCAN+rVV10 relaxed it to zero stress. This record uses 4 of them.", "check_against_measurements": "We found no measured energy of solution or charge level to check these against. Ten ions' bonds in silica, two silicate glasses and As₂Se₃ were a mean of 3.7% from those in X-ray absorption, and mostly too long, which missed our mark of 3%. The measured ions have compensating charges nearby, which these lack, and six are in a glass of another composition.", "known_errors": "Cells scatter by a median 0.14 eV, and in 10 trials another seed's first search moved the stablest energy by a mean of 0.15 eV (each about 6% of a typical one), and at worst by 0.65 eV. In cells four times as large, 9 energies at charge +1 moved by a mean of 0.02 eV (about 1%), 16 at +2 by 0.10 eV (2%), and 10 at higher charges by 0.25 eV (5%), and at worst by 0.53 eV. About a tenth of charged sites have a potential that is centred away from the guest, and can be further off. VASP's r²SCAN, at the same structures, differed from 21 energies of solution by a mean of 0.04 eV (1.5%). A search twice as hard found a site over 0.1 eV lower for 16 of 81 charges, and ended that much higher for 3. Real films have rarer and deeper sites, and other defects, than a few small cells do, and their density may differ.", "film_alone": {"atoms_in_a_cell": {"Si": 36, "N": 22, "C": 28, "H": 54}, "density_g_per_cm3": 1.89, "r²SCAN_permittivity_at_Γ_as_a_median_of_three_cells": {"static": 4.92, "optical": 3.31}, "gap_at_Γ_eV": {"r²SCAN": 4.04, "r²SCAN+rVV10": 3.95, "PBEsol": 3.52, "HSE06": 4.76, "DD-PBE0": 5.89}}, "definitions": "An energy of solution is that of moving one atom from its own crystal (white (β) Sn, relaxed in each semilocal method on a dense mesh), or from the vacuum, to the lowest site found in a cell. Any electrons go to or from the middle of that method's gap. A real contact sets another Fermi level, and each eV higher adds the charge × 1 eV, so a negative energy needn't mean that the metal dissolves. A charge is the whole cell's, and needn't be the guest's oxidation state. Its images are corrected by Kumagai and Oba's scheme. Charges from 0 to +3 were tried. A learned potential relaxed over 100 starts in a cell, in its voids and its bonds, and at each charge r²SCAN relaxed the lowest few and some others. The guest replaces no atom, so a slow reaction with the film could end lower. A charge has values only if r²SCAN leaves no loose electron, hole or spin in the film in at least half of the cells, though the film's own bonds may take up or give a pair of electrons. A level under 0 or over the gap lies in a band. Two of the film's atoms count as bonded up to 0.33 Å over their covalent radii's sum, unless both are Si, Ge, B or P and they share two or more N, O or C neighbours. A bond is listed as broken or made only if their distance also changes by over 0.5 Å, and a metal's contacts with metals, Si or Ge aren't listed.", "stablest_charge_at_mid-gap": {"r²SCAN": "0", "r²SCAN+rVV10": "0", "PBEsol": "0", "HSE06": "0", "DD-PBE0": "0"}, "its_mean_energy_of_solution_eV": {"from_its_crystal": {"r²SCAN": 1.25, "r²SCAN+rVV10": 1.13, "PBEsol": 1.32}, "from_the_free_atom": {"r²SCAN": -1.88, "r²SCAN+rVV10": -2.26, "PBEsol": -2.24, "HSE06": -1.65, "DD-PBE0": -1.64}}, "references'_moments_μB": {"the_free_atom": 2.0}, "mean_charge_levels_over_the_valence_edge_eV": {"r²SCAN": {"+2/0": 0.89}, "r²SCAN+rVV10": {"+2/0": 0.9}, "PBEsol": {"+2/0": 0.84}, "HSE06": {"+2/0": 1.45}, "DD-PBE0": {"+2/0": 2.05}}, "methods_agree_on": {"the_stablest_charge": true, "the_sign_from_its_crystal": true, "the_sign_from_the_free_atom": true}, "by_charge": {"0": {"mean_from_its_crystal_eV": {"r²SCAN": 1.25, "r²SCAN+rVV10": 1.13, "PBEsol": 1.32}, "mean_from_the_free_atom_eV": {"r²SCAN": -1.88, "r²SCAN+rVV10": -2.26, "PBEsol": -2.24, "HSE06": -1.65, "DD-PBE0": -1.64}, "r²SCAN_lowest_sites": {"cell 1": {"from_its_crystal_eV": 1.46, "film's_bonds_changed": {"broken": {"N–H": 1}}, "neighbours_Å": "H 1.77, N 2.12, N 2.43", "guest's_Bader_charge_e": 1.07, "cell's_moment_μB": 0, "highest_filled_level": {"over_the_film's_valence_edge_eV": 0.17, "share_on_the_guest": 0.32}, "atoms_within_3.6_Å_of_the_guest_xyz": "H 0.32 -0.68 1.61; N -0.82 -1.81 -0.74; N 2.19 -1.03 -0.26; H 2.80 -0.22 -0.10; H -2.13 0.49 2.01; H -0.96 2.58 -1.15; H 1.12 2.70 0.88; H -2.19 -1.28 1.91; N 1.58 -0.17 -2.83; H -1.07 1.00 -2.95; Si 0.06 -3.26 -0.56; Si -1.80 -1.82 -2.15; Si 2.26 -1.55 -1.96; C -2.20 -0.43 2.59; Si 2.44 -2.26 0.99; H -2.59 -0.59 -2.29"}, "cell 2": {"from_its_crystal_eV": 1.45, "film's_bonds_changed": {"broken": {"Si–H": 1, "Si–C": 1}, "made": {"C–H": 1}}, "neighbours_Å": "N 2.44, Si 2.61, Si 2.75", "guest's_Bader_charge_e": 0.37, "cell's_moment_μB": 0, "highest_filled_level": {"over_the_film's_valence_edge_eV": 0.73, "share_on_the_guest": 0.35}, "lowest_empty_level": {"over_the_film's_valence_edge_eV": 3.6, "share_on_the_guest": 0.37}, "atoms_within_3.6_Å_of_the_guest_xyz": "N 0.21 -2.41 0.27; Si 0.93 -0.69 -2.33; Si 2.72 -0.14 -0.40; H 1.49 1.69 -2.17; H -1.70 0.53 2.68; H 1.58 -0.67 2.75; C 2.47 -1.59 -1.60; Si 0.23 -2.67 2.10; Si 1.76 -2.95 -0.56; Si -1.19 -3.23 -0.57; N -1.31 -2.05 2.50; C 1.51 0.97 -2.99"}, "cell 3": {"from_its_crystal_eV": 1.62, "film's_bonds_changed": {"broken": {"N–H": 1}}, "neighbours_Å": "H 1.79, N 2.10", "guest's_Bader_charge_e": 1.06, "cell's_moment_μB": 0, "lowest_empty_level": {"over_the_film's_valence_edge_eV": 2.71, "share_on_the_guest": 0.47}, "atoms_within_3.6_Å_of_the_guest_xyz": "H -0.27 1.61 0.73; N 0.31 -0.81 1.92; H -2.37 -0.16 1.01; H 0.15 -2.94 0.52; H 0.48 2.09 -2.19; H 1.32 2.69 -0.76; Si 0.27 -2.52 1.95; H 2.86 1.35 0.76; H -2.45 -1.11 -1.93; H 1.08 2.22 2.36; Si 0.38 0.06 3.41; C 0.79 2.99 -1.65; N 3.10 -1.18 -1.20; C -3.45 -0.18 0.83"}, "cell 4": {"from_its_crystal_eV": 0.45, "film's_bonds_changed": {"broken": {"Si–C": 1}}, "neighbours_Å": "C 2.35, Si 2.56", "guest's_Bader_charge_e": 0.64, "cell's_moment_μB": 0, "highest_filled_level": {"over_the_film's_valence_edge_eV": 0.55, "share_on_the_guest": 0.32}, "atoms_within_3.6_Å_of_the_guest_xyz": "C 1.66 1.10 -1.24; H 1.27 -0.93 1.81; Si -0.87 2.29 0.76; H -2.13 1.19 -1.12; C 2.26 -0.47 1.66; H 0.96 -2.58 -0.85; Si 2.88 0.24 -0.13; C -2.46 1.61 -0.16; H 0.27 -2.25 -2.41; H -0.59 0.73 -3.33; C 1.12 -2.72 -1.92; Si 1.56 2.98 -1.07"}}}, "+1": {"mean_from_its_crystal_eV": {"r²SCAN": 2.58, "r²SCAN+rVV10": 2.42, "PBEsol": 2.53}, "mean_from_the_free_atom_eV": {"r²SCAN": -0.54, "r²SCAN+rVV10": -0.97, "PBEsol": -1.04, "HSE06": -0.49, "DD-PBE0": -0.53}, "r²SCAN_lowest_sites": {"cell 1": {"from_its_crystal_eV": 2.62, "charge_correction_in_that_eV": 0.29, "film's_bonds_changed": "none", "neighbours_Å": "N 2.32, N 2.36", "guest's_Bader_charge_e": 0.72, "cell's_moment_μB": 1.0, "guest's_Hirshfeld_moment_μB": 0.64, "highest_filled_level": {"over_the_film's_valence_edge_eV": 0.79, "share_on_the_guest": 0.56}, "lowest_empty_level": {"over_the_film's_valence_edge_eV": 2.26, "share_on_the_guest": 0.48}, "atoms_within_3.6_Å_of_the_guest_xyz": "N -1.04 -1.89 -0.86; N 2.06 -1.09 -0.42; H -1.71 -2.04 -0.10; H 2.70 -0.31 -0.26; H 0.94 2.65 0.69; H -2.28 0.36 1.75; H -1.15 2.51 -1.32; N 1.44 -0.19 -2.99; Si 2.12 -1.57 -2.15; Si 2.33 -2.37 0.79; Si -0.04 -3.38 -0.76; C -2.41 -0.44 2.48; H -1.23 0.99 -3.13; H -2.58 -1.39 1.98; Si -0.31 3.46 0.79"}, "cell 2": {"from_its_crystal_eV": 2.84, "charge_correction_in_that_eV": 0.3, "film's_bonds_changed": "none", "neighbours_Å": "H 2.23, N 2.38, N 2.44", "guest's_Bader_charge_e": 0.73, "cell's_moment_μB": 1.0, "guest's_Hirshfeld_moment_μB": 0.6, "highest_filled_level": {"over_the_film's_valence_edge_eV": 0.95, "share_on_the_guest": 0.48}, "lowest_empty_level": {"over_the_film's_valence_edge_eV": 2.37, "share_on_the_guest": 0.41}, "atoms_within_3.6_Å_of_the_guest_xyz": "H -1.71 0.26 1.41; N 1.06 1.92 -0.92; N -0.74 2.17 0.83; H 2.34 -1.29 0.73; H -1.78 0.62 -2.06; H 2.88 0.10 -0.22; H 2.02 1.70 -1.23; H -1.12 2.09 1.77; H 2.03 -0.41 -2.17; Si 0.95 2.77 0.68; H 0.65 -0.16 2.98; C 3.06 -0.46 0.69; C -2.60 1.12 -1.54; Si -2.03 2.51 -0.41; H -3.15 0.35 -0.99; H -0.81 -0.37 -3.39; Si -2.79 -0.37 2.19"}, "cell 3": {"from_its_crystal_eV": 2.89, "charge_correction_in_that_eV": 0.31, "film's_bonds_changed": "none", "neighbours_Å": "N 2.38, N 2.66", "guest's_Bader_charge_e": 0.72, "cell's_moment_μB": 1.0, "guest's_Hirshfeld_moment_μB": 0.66, "highest_filled_level": {"over_the_film's_valence_edge_eV": 0.89, "share_on_the_guest": 0.52}, "lowest_empty_level": {"over_the_film's_valence_edge_eV": 2.35, "share_on_the_guest": 0.45}, "atoms_within_3.6_Å_of_the_guest_xyz": "N 1.97 -1.05 -0.82; N -0.93 -0.73 2.38; H -1.82 -0.45 1.98; H 1.90 1.55 1.25; H 0.19 2.86 -0.35; H -0.69 2.26 -1.77; H -0.93 -2.75 0.85; H 2.25 -0.48 1.98; N 2.09 1.45 -1.71; Si 2.06 -0.11 -2.31; C -0.34 3.16 -1.25; H -3.29 -0.29 0.86; H -0.81 -2.35 -2.38; H 0.02 2.23 2.65; Si -0.86 -2.48 2.32; N 0.79 -0.48 -3.41; C 2.46 2.42 0.91"}, "cell 4": {"from_its_crystal_eV": 1.99, "charge_correction_in_that_eV": 0.28, "film's_bonds_changed": {"broken": {"Si–C": 2}}, "neighbours_Å": "C 2.27, C 2.44, Si 2.61", "guest's_Bader_charge_e": 0.72, "cell's_moment_μB": 1.0, "guest's_Hirshfeld_moment_μB": 0.53, "highest_filled_level": {"over_the_film's_valence_edge_eV": -0.22, "share_on_the_guest": 0.4}, "lowest_empty_level": {"over_the_film's_valence_edge_eV": 0.96, "share_on_the_guest": 0.42}, "atoms_within_3.6_Å_of_the_guest_xyz": "C 1.46 -0.75 1.57; C 1.16 1.05 -1.87; H 0.70 -1.35 2.09; Si -1.42 2.17 0.22; Si 2.60 0.34 -1.16; H 0.48 -2.69 -1.30; H -2.60 0.99 -1.55; C -2.97 1.45 -0.62; N 1.91 2.12 1.81; H -1.73 2.55 1.63; Si 2.16 0.61 2.67; Si 1.02 2.92 -1.64"}}}, "+2": {"mean_from_its_crystal_eV": {"r²SCAN": 3.51, "r²SCAN+rVV10": 3.29, "PBEsol": 3.16}, "mean_from_the_free_atom_eV": {"r²SCAN": 0.38, "r²SCAN+rVV10": -0.1, "PBEsol": -0.41, "HSE06": 0.22, "DD-PBE0": 0.16}, "r²SCAN_lowest_sites": {"cell 1": {"from_its_crystal_eV": 3.72, "charge_correction_in_that_eV": 1.23, "film's_bonds_changed": "none", "neighbours_Å": "N 2.30, N 2.31, N 2.32", "guest's_Bader_charge_e": 1.26, "cell's_moment_μB": 0, "lowest_empty_level": {"over_the_film's_valence_edge_eV": 1.12, "share_on_the_guest": 0.37}, "atoms_within_3.6_Å_of_the_guest_xyz": "N -1.22 -1.95 -0.13; N 1.89 -1.28 0.33; N 1.02 -0.37 -2.05; H 2.60 -0.57 0.48; H -1.82 -1.88 0.70; H -1.48 2.35 -0.49; H -1.91 -0.15 2.12; H -1.64 0.82 -2.35; Si 1.89 -1.85 -1.38; H 0.67 2.50 1.52; H 1.63 2.88 -1.02; Si -2.31 -2.04 -1.60; Si -0.18 -0.77 -3.40; Si -0.31 -3.52 0.06; H -3.06 -0.78 -1.65"}, "cell 2": {"from_its_crystal_eV": 3.4, "charge_correction_in_that_eV": 1.07, "film's_bonds_changed": {"broken": {"Si–C": 1, "C–H": 1}, "made": {"Si–N": 1, "N–H": 1}}, "neighbours_Å": "C 2.29, C 2.47", "guest's_Bader_charge_e": 1.06, "cell's_moment_μB": 0, "atoms_within_3.6_Å_of_the_guest_xyz": "C -1.26 -1.05 1.59; C -1.79 1.70 -0.16; H 0.71 2.53 0.13; N 1.72 0.23 2.08; H 2.42 -0.04 1.39; H 2.12 -0.77 -1.73; Si -0.66 2.76 0.73; N -2.50 -0.99 -1.21; H 1.06 1.87 -2.07; Si -2.75 -1.18 0.54; Si -1.03 0.35 2.86; N -0.60 2.06 2.33; Si -1.34 -1.80 -2.28; N -0.20 -0.69 -3.13; N -0.66 -2.98 -1.15; H 2.55 -2.42 0.30"}, "cell 3": {"from_its_crystal_eV": 3.47, "charge_correction_in_that_eV": 0.97, "film's_bonds_changed": {"broken": {"Si–C": 1}, "made": {"Si–N": 1}}, "neighbours_Å": "C 2.27, N 2.36, N 2.42", "guest's_Bader_charge_e": 1.1, "cell's_moment_μB": 0, "lowest_empty_level": {"over_the_film's_valence_edge_eV": 1.87, "share_on_the_guest": 0.4}, "atoms_within_3.6_Å_of_the_guest_xyz": "C 0.63 -0.73 -2.06; N -1.48 -1.73 -0.62; N 0.82 -2.26 0.26; H 1.72 -0.62 -1.96; Si 0.04 -2.32 -1.38; H -2.62 0.73 -0.05; H -0.04 2.37 -1.40; H -2.04 -1.28 -1.33; H 1.83 -2.23 0.21; H 2.96 0.87 0.88; H 0.90 0.98 3.07; H 2.10 -1.73 2.00; H -1.10 2.74 1.64; Si 0.26 -2.89 1.87; C -3.13 1.47 -0.67; H -2.75 0.30 2.24"}, "cell 4": {"from_its_crystal_eV": 3.43, "charge_correction_in_that_eV": 1.18, "film's_bonds_changed": "none", "neighbours_Å": "N 2.29, N 2.38, N 2.46", "guest's_Bader_charge_e": 1.27, "cell's_moment_μB": 0, "lowest_empty_level": {"over_the_film's_valence_edge_eV": 1.25, "share_on_the_guest": 0.43}, "atoms_within_3.6_Å_of_the_guest_xyz": "N -2.10 -0.88 -0.15; N -0.41 1.58 -1.74; N -1.83 1.57 0.49; H 0.30 1.44 2.09; H 1.93 -1.93 0.81; H 0.39 2.21 -1.76; Si -2.76 0.20 1.06; H -1.56 2.20 1.24; N 0.34 -0.96 2.85; H 1.33 -0.83 2.70; N -0.76 -2.90 0.93; Si -0.40 0.59 3.11; Si -1.91 2.33 -1.08; Si -0.49 0.57 -3.20; H -1.17 -1.80 -2.57; Si -2.90 -0.36 -1.68; C -1.61 -0.86 -2.90; H 1.78 -0.33 -2.94; Si -2.28 -2.66 0.16; C -2.21 0.21 2.77; H -0.15 -3.53 0.42"}}}}, "charges_with_no_value": {"+3": "In r²SCAN a hole lies in the film, or in a new bond between its anions, in most or all of the cells."}, "doubts": ["Some of these results are doubtful; see the notes after them."], "notes_on_the_results": {"doubts": ["No lower charge than the stablest was tried.", "At charge +2 in cell 4, the film ends 0.07 eV lower in r²SCAN once the guest is taken out again, and that gain isn't counted."]}, "run_times": ["the guest's starting places, by geometry alone, 4 runs: 19 to 21 s each on 4 vCPUs (AMD EPYC).", "relaxations with a learned potential, and not DFT, 32 runs (141 atoms): 3 to 53 s each on one shared H100.", "relaxations at each charge, in r²SCAN at the searches' cutoff, in our DFT code, 4 runs (141 atoms): 1,172 to 1,602 s each on 8 vCPUs (AMD EPYC).", "single points in r²SCAN, then r²SCAN+rVV10, then PBEsol, with the search for lower states, in our DFT code, 16 runs (140 to 141 atoms): 51 to 448 s each on 8 vCPUs (AMD EPYC, Intel Xeon).", "single points in HSE06, then DD-PBE0, with the search for lower states, in our DFT code, 13 runs (140 to 141 atoms): 12 to 37 s each on one H200.", "relaxations of the film with the guest taken out, in r²SCAN at the searches' cutoff, in our DFT code, 4 runs (140 atoms): 172 to 539 s each on 4 vCPUs (AMD EPYC, Intel Xeon).", "relaxations at each charge, in r²SCAN at the searches' cutoff, in our DFT code (141 atoms): 364 s on 4 vCPUs (Intel Xeon).", "single points in HSE06, then DD-PBE0, with the search for lower states, in our DFT code, 3 runs (141 atoms): 16 to 27 s each on one H100.", "single points in r²SCAN, with the search for lower states, in our DFT code, 3 runs (140 atoms): 33 to 212 s each on 8 vCPUs (AMD EPYC, Intel Xeon).", "the free atom in r²SCAN, in our DFT code (1 atoms): 185 s on 8 vCPUs (AMD EPYC).", "the free atom in r²SCAN+rVV10, in our DFT code (1 atoms): 380 s on 8 vCPUs (AMD EPYC).", "the free atom in PBEsol, in our DFT code (1 atoms): 100 s on 8 vCPUs (AMD EPYC).", "the free atom in HSE06, in our DFT code (1 atoms): 107 s on 8 vCPUs (AMD EPYC).", "the free atom in DD-PBE0, in our DFT code (1 atoms): 72 s on 8 vCPUs (AMD EPYC).", "the guest's own crystal, relaxed in r²SCAN, in our DFT code (4 atoms): 27 s on 8 vCPUs (AMD EPYC).", "the guest's own crystal, relaxed in r²SCAN+rVV10, in our DFT code (4 atoms): 42 s on 8 vCPUs (AMD EPYC).", "the guest's own crystal, relaxed in PBEsol, in our DFT code (4 atoms): 17 s on 8 vCPUs (AMD EPYC)."]}